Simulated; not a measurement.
{"formula": "TiS2", "space_group": "P-3m1", "property": "Seebeck coefficient against doping and temperature", "of": {"carriers": "holes"}, "method": {"name": "Boltzmann equation at a constant relaxation time, on r²SCAN's bands with spin–orbit coupling and without rVV10", "program": "The DFT code and BoltzTraP2 26.3.1", "known_error": "In our tests on six undoped semimetals at 300 K, it had the wrong sign in four, and missed the measured coefficients by 9 to 177 μV/K. In later tests with the DFT code on ScAs and WSi₂, whose bands overlap by over 1 eV, it had the right signs, and missed their small coefficients by up to 7 μV/K. In our tests on 18 doped crystals with gaps under 1 eV in r²SCAN, it missed 76 measured coefficients by 24 μV/K in the median, and nine in ten by under 100."}, "notes": ["BoltzTraP2 interpolated the bands from 353 k-points that symmetry leaves distinct, and misses further points near the edges by about 1 meV.", "The undoped values hang on the gap, and the coefficient above all on the assumption that electrons and holes have the same relaxation time.", "Each mass is that of one parabolic band with as many holes and the same conductivity or Seebeck coefficient. Those are of the holes alone, and count the undoped crystal's own among them.", "The values without an axis are for grains of all orientations side by side.", "While one sign of carrier conducts, the coefficient depends on how the relaxation time changes with energy, and not on its length. The second set of values has scattering in proportion to the density of states, which in doped crystals missed measurements by more, nearly always falling short, and sometimes had the wrong sign.", "Doping only moves the Fermi level in the static crystal's bands, which is crude at 10²¹ per cm³. Phonon drag and polarons are left out, and whether the crystal can be so doped or so heated isn't calculated."], "caution": "Some of these results are doubtful; see the notes after them.", "structure": {"cell": {"a": 3.411, "c": 5.74}, "sites": [["Ti", "1a", 0, 0, 0], ["S", "2d", "1/3", "2/3", 0.2448]], "relaxed_in": "r²SCAN+rVV10", "starting_structure": "a calculated one from the Materials Project"}, "values": {"net_doping_per_cm3": [1e+18, 1e+19, 1e+20, 1e+21], "seebeck_coefficient_microvolt_per_K": {"300 K": [132, 211, 125, 43], "600 K": [71, 100, 186, 81], "900 K": [56, 65, 128, 110]}, "seebeck_coefficient_with_scattering_by_density_of_states_microvolt_per_K": {"300 K": [194, 132, 21, 30], "600 K": [115, 116, 86, 51], "900 K": [98, 99, 102, 69]}, "seebeck_coefficient_by_axis_microvolt_per_K": {"a": {"300 K": [147, 207, 110, 43], "600 K": [58, 87, 170, 81], "900 K": [32, 41, 108, 110]}, "c": {"300 K": [-76, 293, 254, 42], "600 K": [144, 178, 261, 82], "900 K": [167, 173, 207, 113]}}, "conductivity_over_relaxation_time_1e18_per_ohm_m_s": {"300 K": [0.47, 1.1, 8.0, 56], "600 K": [3.6, 3.8, 7.8, 55], "900 K": [10, 10, 12, 53]}, "conductivity_over_relaxation_time_by_axis_1e18_per_ohm_m_s": {"a": {"300 K": [0.65, 1.6, 11, 61], "600 K": [4.6, 4.8, 9.7, 60], "900 K": [12, 12, 14, 59]}, "c": {"300 K": [0.095, 0.15, 2.5, 46], "600 K": [1.6, 1.6, 4.0, 43], "900 K": [5.3, 5.4, 7.2, 41]}}, "undoped_seebeck_coefficient_microvolt_per_K": {"300 K": 89, "600 K": 67, "900 K": 55}, "undoped_seebeck_coefficient_with_scattering_by_density_of_states_microvolt_per_K": {"300 K": 196, "600 K": 115, "900 K": 98}, "undoped_seebeck_coefficient_by_axis_microvolt_per_K": {"a": {"300 K": 109, "600 K": 55, "900 K": 31}, "c": {"300 K": -143, "600 K": 140, "900 K": 166}}, "undoped_conductivity_over_relaxation_time_1e18_per_ohm_m_s": {"300 K": 0.44, "600 K": 3.6, "900 K": 10}, "undoped_conductivity_over_relaxation_time_by_axis_1e18_per_ohm_m_s": {"a": {"300 K": 0.61, "600 K": 4.6, "900 K": 12}, "c": {"300 K": 0.1, "600 K": 1.5, "900 K": 5.3}}, "undoped_carriers_of_each_sign_per_cm3": {"300 K": 2.9e+18, "600 K": 3.2e+19, "900 K": 1e+20}, "fermi_level_below_the_valence_band_top_eV": {"300 K": [-0.02, 0.02, 0.11, 0.29], "600 K": [-0.01, 0.0, 0.07, 0.28], "900 K": [0.01, 0.01, 0.05, 0.26]}, "conductivity_mass_in_electron_masses": {"300 K": [0.27, 0.28, 0.35, 0.5], "600 K": [0.38, 0.38, 0.4, 0.52], "900 K": [0.45, 0.45, 0.46, 0.54]}, "seebeck_mass_in_electron_masses": {"300 K": [0.58, 0.62, 1.0, 1.4], "600 K": [1.1, 1.1, 1.2, 1.4], "900 K": [1.3, 1.3, 1.3, 1.4]}, "highest_power_factor_over_relaxation_time_1e10_W_per_m_K2_s": {"300 K": 17, "600 K": 43, "900 K": 66}, "doping_at_that_power_factor_per_cm3": {"300 K": 3e+20, "600 K": 4e+20, "900 K": 7e+20}, "seebeck_coefficient_at_that_power_factor_microvolt_per_K": {"300 K": 90, "600 K": 126, "900 K": 128}, "with_a_coefficient_of_at_least_100_microvolt_per_K": {"highest_power_factor_over_relaxation_time_1e10_W_per_m_K2_s": {"300 K": 16}, "doping_at_that_power_factor_per_cm3": {"300 K": 2e+20}, "seebeck_coefficient_at_that_power_factor_microvolt_per_K": {"300 K": 101}}, "gap_of_these_bands_eV": 0.11}, "ground_state": {"method": "r²SCAN+rVV10", "program": "dft", "energy_above_hull_meV_per_atom": 0, "magnetic_order": "none"}, "notes_on_the_results": {"notes": ["The undoped crystal's own electrons and holes change the coefficient by 10 μV/K or more up to 10¹⁹ per cm³ at 300 K, up to 10²⁰ at 600 K and up to 10²⁰ at 900 K, and the second set's often at heavier doping and lower temperature too. Those values hang on the gap, and on giving electrons and holes the same relaxation time. r²SCAN usually makes a gap too narrow. HSE06 gives these bands a gap of 0.57 eV.", "The bands have a gap of 0.11 eV, against a gap of 0.14 eV without spin–orbit coupling. A narrow gap or an overlap can change much with the method, and these results with it.", "Within 0.3 eV of their top, the valence bands have maxima at Γ (one valley), at Γ (one valley, 0.05 eV lower) and at Γ (one valley, 0.20 eV lower).", "The highest power factor is sought among the dopings of 10¹⁷ to 10²¹ per cm³ that give the coefficient the carriers' own sign, and leave the Fermi level within 0.5 eV of the gap. At 300 K its coefficient is under 100 μV/K in size, so the carriers' own conduction of heat would leave a poor thermoelectric.", "The remaining notes are on the crystal's structure and ground state.", "The crystal's relaxation began in space group P-3m1 with 9 atoms in the primitive cell, and ended within 0.03 Å of a smaller cell in that group.", "In r²SCAN+rVV10, a gap as narrow as this crystal's is often half the real one, or less."]}, "run_times": {"this_property": ["r²SCAN single point, 2 runs (3 atoms): 4 s (196 k-points) and 5 s (847 k-points) on 4 vCPUs (AMD EPYC).", "r²SCAN single point with band energies, 3 runs (3 atoms, 450 k-points): from 4 s (bands at 6 k-points) to 6 s (bands at 232 k-points) on 4 vCPUs (AMD EPYC), summing to 15 s.", "r²SCAN+SOC single point with band energies, 2 runs (3 atoms, 375 k-points): 9 s (bands at 94 k-points) and 10 s (bands at 99 k-points) on 4 vCPUs (AMD EPYC).", "r²SCAN+SOC single point with band energies (3 atoms, 375 k-points, bands at 200 k-points): 8 s on 16 vCPUs (AMD EPYC).", "BoltzTraP2, band interpolation and Boltzmann transport (3 atoms, 6 bands, 353 irreducible k-points): 13 s on 4 vCPUs (AMD EPYC).", "BoltzTraP2, band interpolation and search for valleys (3 atoms, 6 bands, 353 irreducible k-points): 8 s on 4 vCPUs (AMD EPYC).", "Together these used 6.4 vCPU-minutes."]}}